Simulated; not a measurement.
{"series": "Loss of X from SiFX3 as a radical, in the gas", "what_changes": "the ligand X", "about": "These values are gathered from the members' own records, and the series may have further members that aren't given here. A pair of members is compared in the methods that have both. The methods disagree on it if two put it in opposite orders, each by more than any stated margin, and it's otherwise too close to tell if one is within that margin. Signs are counted likewise. A percentage is null where the mean size is within the margin. Agreement between methods doesn't show that they're right.", "quantities": [{"quantity": "the reaction's enthalpy at 298 K, in kJ/mol", "methods_and_checks": ["Single points, in Gaussian bases, on PBE0-D3(BJ) structures, with shared vibrational and spin–orbit terms. CCSD(T) is in a triple-zeta basis, with MP2's correction to quadruple zeta. A member may never have been made. The check that follows covers only the members that are marked as within it. On 36 measured main-group bond enthalpies (nearly all to H, halogens or alkyls, and none of them to Ga or In), ωB97M-V is off by a mean of 10 kJ/mol (3.1%), and passes the marks that were set beforehand."], "members": [{"member": "SiH3F (X = H)", "note": "It's within the check.", "ωB97M-V": 395.2, "PBE0-D3(BJ)": 372.8, "r²SCAN-D4": 374.3, "ωB97M(2)": 395.0, "CCSD(T)": 394.9}, {"member": "SiMe3F (X = Me)", "note": "It's within the check.", "ωB97M-V": 406.4, "PBE0-D3(BJ)": 384.0, "r²SCAN-D4": 368.7, "ωB97M(2)": 404.2, "CCSD(T)": 396.6}, {"member": "SiFCl3 (X = Cl)", "note": "It's within the check.", "ωB97M-V": 475.1, "PBE0-D3(BJ)": 456.5, "r²SCAN-D4": 455.9, "ωB97M(2)": 470.2, "CCSD(T)": 465.7}, {"member": "SiF(NMe2)3 (X = NMe2, dimethylamido)", "ωB97M-V": 430.6, "PBE0-D3(BJ)": 400.1, "r²SCAN-D4": 384.6, "ωB97M(2)": 428.7, "CCSD(T)": 426.7}, {"member": "SiF(OH)3 (X = OH, hydroxo)", "ωB97M-V": 577.4, "PBE0-D3(BJ)": 550.4, "r²SCAN-D4": 549.3, "ωB97M(2)": 575.5, "CCSD(T)": 578.0}, {"member": "SiF(OMe)3 (X = OMe, methoxo)", "ωB97M-V": 520.2, "PBE0-D3(BJ)": 487.7, "r²SCAN-D4": 482.8, "ωB97M(2)": 520.5, "CCSD(T)": 527.1}], "agreement": {"margin": 4.0, "all methods": {"on_each_member's_sign": {"agree": 6, "disagree": 0}, "on_each_pair's_order": {"agree": 14, "disagree": 1}}, "PBE0-D3(BJ) against ωB97M-V": {"on_each_member's_sign": {"agree": 6, "disagree": 0}, "on_each_pair's_order": {"agree": 15, "disagree": 0}, "mean_difference": -25.6, "mean_absolute_difference_as_percent_of_the_mean_size": 5.5, "mean_absolute_difference_in_changes_between_members_as_percent_of_their_mean_size": 7.6}, "r²SCAN-D4 against ωB97M-V": {"on_each_member's_sign": {"agree": 6, "disagree": 0}, "on_each_pair's_order": {"agree": 14, "disagree": 1}, "mean_difference": -31.6, "mean_absolute_difference_as_percent_of_the_mean_size": 6.7, "mean_absolute_difference_in_changes_between_members_as_percent_of_their_mean_size": 14.9}, "ωB97M(2) against ωB97M-V": {"on_each_member's_sign": {"agree": 6, "disagree": 0}, "on_each_pair's_order": {"agree": 15, "disagree": 0}, "mean_difference": -1.8, "mean_absolute_difference_as_percent_of_the_mean_size": 0.4, "mean_absolute_difference_in_changes_between_members_as_percent_of_their_mean_size": 2.5}, "CCSD(T) against ωB97M-V": {"on_each_member's_sign": {"agree": 6, "disagree": 0}, "on_each_pair's_order": {"agree": 14, "disagree": 0, "too_close_to_tell": 1}, "mean_difference": -2.65, "mean_absolute_difference_as_percent_of_the_mean_size": 1.1, "mean_absolute_difference_in_changes_between_members_as_percent_of_their_mean_size": 9.0}}}, {"quantity": "the length of the bond that breaks, in Å", "methods_and_checks": ["Relaxed in PBE0-D3(BJ), in the DFT code. On 33 measured gas-phase bond lengths, PBE0-D3(BJ) is off by a mean of 0.009 Å (0.5%), and passes the marks that were set beforehand."], "members": [{"member": "SiH3F (X = H)", "PBE0-D3(BJ)": 1.481}, {"member": "SiMe3F (X = Me)", "PBE0-D3(BJ)": 1.86}, {"member": "SiFCl3 (X = Cl)", "PBE0-D3(BJ)": 2.015}, {"member": "SiF(NMe2)3 (X = NMe2, dimethylamido)", "PBE0-D3(BJ)": 1.701}, {"member": "SiF(OH)3 (X = OH, hydroxo)", "PBE0-D3(BJ)": 1.627}, {"member": "SiF(OMe)3 (X = OMe, methoxo)", "PBE0-D3(BJ)": 1.613}]}]}